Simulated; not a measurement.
{"formula": "Fr2NiF5", "space_group": "P4/mmm", "property": "orbital make-up of the electronic states", "method": {"name": "r²SCAN+U (U = 2.4 eV on Ni), with Löwdin's projections of the states", "program": "our DFT code", "known_error": "In our tests on eleven compounds of Cr to Ni, VASP's U, which acts on other orbitals than our DFT code's, gave the d states 1 to 9 points more of the valence edge, in one made the lowest empty state another band's, and moved the d states' centre up by up to 0.4 eV and the anion's p down by up to 0.6 in the five where those were compared, while another choice of orbitals often changes a share by 10 to 60% of itself."}, "notes": ["Our DFT code projects the states on free atoms' orbitals, made orthogonal by Löwdin's method, and our own script averages over energy, so counts and shares are approximate.", "A shell's centre is the mean energy of the middle 80% of its filled states, over all its element's atoms, and its marks are the means around their 10% and 90% points. Its count includes its share of the bonds, so a formally empty shell has one too.", "What a shell has below the lowest energy that is counted, as in the 2s bands of N, O and F, is left out, so its count can be short.", "Energies are from the valence-band top, and states are counted down to −12 eV. A shell may have gaps between its marks, so its centre is a mean and needn't be a level. Weight in a distant band can pull a mark far out, and the centre too.", "The U lowers the filled states of the shell that it acts on and raises the empty ones, so these figures depend on its size.", "The shares of the highest filled and the lowest empty state are means over any states that are degenerate with them. Those within 0.3 eV can differ, since a flatter band nearby can outweigh that state.", "The rest of the states lies in shells that aren't named, such as most elements' outer s, or in no orbital, as between the atoms. Most metals' empty p shells aren't projected on, so their neighbours' counts and shares take in part of that weight.", "The values leave out spin–orbit coupling.", "The remaining notes are on the crystal's structure and ground state.", "Nearly all the compounds of Fr from which the hull is built are copies of like elements' compounds, so a missing competing phase is likelier than usual.", "In our tests on five chlorides and bromides, the gap in r²SCAN with a U was up to 1.5 eV too narrow. We have tested no fluoride, whose gap may be several eV too narrow.", "r²SCAN+U can choose the wrong magnetic order, or give one to a crystal that really has none."], "caution": "The crystal's structure or ground state is in some doubt; see the notes after the results.", "values": {"filled_shells": {"Ni 3d": {"electrons_per_atom": 7.9, "centre_eV": -2.76, "lower_mark_eV": -4.9, "upper_mark_eV": -0.5}, "F 2p": {"electrons_per_atom": 5.7, "centre_eV": -2.03, "lower_mark_eV": -4.4, "upper_mark_eV": -0.7}}, "shares_within_0.3_eV_of_the_valence_band_top_percent": {"F 2p": 66, "Ni 3d": 31, "the rest": 3}, "shares_within_0.3_eV_of_the_conduction_band_bottom_percent": {"Ni 3d": 52, "F 2p": 46, "the rest": 2}, "shares_of_the_highest_filled_state_percent": {"F 2p": 69, "Ni 3d": 29, "the rest": 2}, "shares_of_the_lowest_empty_state_percent": {"Ni 3d": 52, "F 2p": 45, "the rest": 3}}, "structure": {"cell": {"a": 6.543, "c": 4.151}, "sites": [["Fr", "2e", 0, 0.5, 0.5], ["Ni", "1a", 0, 0, 0], ["F", "1b", 0, 0, 0.5], ["F", "4j", 0.1962, 0.1962, 0]], "relaxed_in": "r²SCAN+U (U = 2.4 eV on Ni)", "starting_structure": "a guess, made by putting other elements into another crystal's structure, with its cell estimated from like compounds, by learned potentials and a fit to DFT's volumes"}, "ground_state": {"method": "r²SCAN+U", "program": "our DFT code", "energy_above_hull_meV_per_atom": 0, "magnetic_order": "antiferromagnetic"}, "notes_on_the_results": {"notes": ["The remaining notes are on the crystal's structure and ground state.", "The electrons with a U may settle in several states, and this is the lowest that a search found in this cell."]}, "run_times": {"this_property": ["Our DFT code, r²SCAN+U single point with density of states (16 atoms, 48 k-points, 567-point k-mesh for the density of states, spin-polarised): 52 s on 16 vCPUs (Intel Xeon)."]}}